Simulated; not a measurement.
{"formula": "Bi14Mo5O36", "space_group": "C2", "property": "band gap", "method": {"name": "HSE06, without phonons or spin–orbit coupling, but for the values that name the coupling", "program": "dft", "known_error": "In our tests on 25 oxides of early transition metals to which it gave 2 to 4 eV, HSE06 missed the measured gap, mostly an edge of absorption, by 0.4 eV on average, and was usually too wide."}, "notes": ["HSE06's band edges were sought on its k-mesh, at points where the ground state's bands lie at or near their edges, and where its own levels pointed to a narrower gap. So a place that symmetry doesn't fix is usually taken from those bands, and is only rough.", "The change that spin–orbit coupling makes to the gap is from HSE06 made self-consistent with it.", "Coordinates of k are in the reciprocal axes of the conventional cell."], "structure": {"cell": {"a": 34.482, "b": 5.665, "c": 8.664, "beta": 99.48}, "sites": [["Bi", "4c", 0.0262, 0.0002, 0.3269], ["Bi", "4c", 0.0518, 0.5, 0.6066], ["Bi", "4c", 0.1049, 0.4775, 0.2677], ["Bi", "4c", 0.1301, 0.9735, 0.5569], ["Bi", "4c", 0.1805, 0.008, 0.2253], ["Bi", "4c", 0.2101, 0.5618, 0.5322], ["Bi", "4c", 0.2414, 0.0035, 0.811], ["Mo", "2a", 0, 0.4903, 0], ["Mo", "4c", 0.0814, 0.9861, 0.9399], ["Mo", "4c", 0.1612, 0.516, 0.9008], ["O", "2b", 0, 0.213, 0.5], ["O", "2b", 0, 0.71, 0.5], ["O", "4c", 0.0136, 0.32, 0.8446], ["O", "4c", 0.0393, 0.6706, 0.0888], ["O", "4c", 0.0452, 0.8557, 0.7937], ["O", "4c", 0.0682, 0.1389, 0.1045], ["O", "4c", 0.0732, 0.2664, 0.4285], ["O", "4c", 0.0764, 0.7551, 0.4464], ["O", "4c", 0.1053, 0.1897, 0.8355], ["O", "4c", 0.1182, 0.7767, 0.0168], ["O", "4c", 0.1282, 0.6141, 0.7292], ["O", "4c", 0.1497, 0.213, 0.3778], ["O", "4c", 0.1525, 0.7272, 0.3924], ["O", "4c", 0.156, 0.3714, 0.0841], ["O", "4c", 0.1919, 0.3162, 0.819], ["O", "4c", 0.195, 0.7471, 0.9577], ["O", "4c", 0.1979, 0.9097, 0.625], ["O", "4c", 0.2317, 0.7316, 0.3423], ["O", "4c", 0.233, 0.2144, 0.3064]], "relaxed_in": "r²SCAN", "starting_structure": "a calculated one from the Materials Project"}, "values": {"band_gap_eV": 3.64, "gap_type": "indirect, but nearly direct", "valence_top_at": "near k = (0.2, 0.28, −0.32)", "conduction_bottom_at": "near k = (0.52, 0, −0.39)", "least_direct_gap_eV": 3.66, "least_direct_gap_at": "near k = (0.52, 0, −0.39)", "band_gap_with_spin_orbit_eV": 3.49, "gap_type_with_spin_orbit": "indirect", "least_direct_gap_with_spin_orbit_eV": 3.52}, "ground_state": {"method": "r²SCAN", "program": "dft", "energy_above_hull_meV_per_atom": 1, "band_gap_eV": 2.85, "band_gap_with_spin_orbit_eV": 2.75, "magnetic_order": "none"}, "run_times": {"this_property": ["HSE06 single point with band energies, 2 runs (55 atoms): 5.0 min (6 k-points, bands at 4 k-points) and 11 min (15 k-points, bands at 6 k-points) on 32 vCPUs (AMD EPYC).", "HSE06+SOC single point with band energies (55 atoms, 6 k-points, bands at 4 k-points): 28 min on 32 vCPUs (AMD EPYC).", "Together these used 23 vCPU-hours."]}}